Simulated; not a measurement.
{"formula": "HoNiSb", "space_group": "F-43m", "property": "each d shell's own U and V, and the gap and moments with them", "method": {"name": "linear response for U and V, starting from the crystal as relaxed in r²SCAN", "program": "dft", "settings": {"element": "Ni"}, "run_in": "PBEsol+U+V", "as_run": ["Linear response in the DFT code, in PBEsol, gives this crystal no U. Ni has a full d shell, with every orbital at least 89% filled, and a full shell barely responds to a shift of its levels, so that a U from it would mean nothing."], "in_general": "U, the repulsion within a d shell, and V, that with the ligands' p shells, come from their occupations' response to shifted levels, self-consistently in PBEsol, on the ground state's structure and magnetic order. A U belongs to its functional and orbitals, here the 2+ ions'. Gaps missed measured ones by 0.7 eV on average. A 3d oxide's valence top can be falsely O p, as in LiCoO₂. The DFT code calculates the states, their responses and each U and V. Our own scripts take means, gaps and orbitals' shares from its outputs, and the middle of any V that it gives only as a range.", "caveats": ["Our PAW files hold the 4f electrons of Ho in the core, as those of a trivalent ion, so its 4f moments and levels are left out unless a method treats that shell by name."]}, "values": {"mean_U_by_linear_response_in_eV": null, "mean_V_to_the_ligands_by_linear_response_in_eV": null, "band_gap_by_PBEsol+U+V_in_eV": null, "largest_moment_of_an_atom_by_PBEsol+U+V_in_μB": null, "d_share_of_the_valence-band_top_by_PBEsol+U+V_in_%": null}, "structure": {"cell": {"a": 6.286}, "sites": [["Ho", "4a", 0, 0, 0], ["Ni", "4c", 0.25, 0.25, 0.25], ["Sb", "4b", 0.5, 0.5, 0.5]], "relaxed_in": "r²SCAN", "starting_structure": "a measured one from the Crystallography Open Database"}, "notes_on_the_results": {"notes": ["Linear response in the DFT code, in PBEsol, gives this crystal no U. Ni has a full d shell, with every orbital at least 89% filled, and a full shell barely responds to a shift of its levels, so that a U from it would mean nothing."]}, "run_times": {"this_calculation": ["PBEsol+U+V ground state (3 atoms, 3×3×3 k-mesh): 2 s on 4 vCPUs (Intel Xeon)."]}}